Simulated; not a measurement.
{"formula": "C6H3Br3O2", "space_group": "P2_12_12_1", "property": "effective masses", "method": {"name": "r²SCAN+rVV10 without spin–orbit coupling or phonons, as the bare bands' conductivity masses, averaged over each edge's carriers at 300 K", "program": "The DFT code and BoltzTraP2 26.3.1"}, "notes": ["A carrier's mass is the harmonic mean over directions.", "The distance to the next band is the least at one k-point, among the states within 0.1 eV of the edge.", "Values are capped at 50 mₑ. A heavier mass is only rough, and the interpolation's noise can make it far too light.", "The remaining notes are on the crystal's structure and ground state.", "In a crystal of molecules, the gap in r²SCAN+rVV10 was typically 35 to 45% narrower than by G₀W₀ in our tests."], "caution": "Some of these results are doubtful; see the notes after them.", "values": {"electron_mass_mₑ": 1.0, "electron_masses_by_direction_mₑ": {"along c": 0.65, "along b": 1.0, "along a": 2.4}, "electron_density_of_states_mass_mₑ": 1.1, "effective_density_of_conduction_states_at_300_K_per_cm3": 2.8e+19, "conduction_bottom_at": "Γ", "distance_to_the_next_conduction_band_eV": 0.14, "hole_mass_mₑ": 5.5, "hole_masses_by_direction_mₑ": {"along c": 3.1, "along a": 4.6, "along b": "over 50"}, "hole_density_of_states_mass_mₑ": 7.9, "effective_density_of_valence_states_at_300_K_per_cm3": 5.6e+20, "valence_top_at": "Γ", "distance_to_the_next_valence_band_eV": 0.0}, "structure": {"cell": {"a": 4.037, "b": 12.765, "c": 15.294}, "sites": [["C", "4a", 0.0254, 0.0974, 0.1464], ["C", "4a", 0.0686, 0.077, 0.9912], ["C", "4a", 0.1132, 0.4837, 0.5064], ["C", "4a", 0.1378, 0.1335, 0.0664], ["C", "4a", 0.1561, 0.5046, 0.3477], ["C", "4a", 0.2233, 0.4496, 0.4246], ["H", "4a", 0.1192, 0.4608, 0.6302], ["H", "4a", 0.1255, 0.595, 0.7757], ["H", "4a", 0.2162, 0.7955, 0.5629], ["O", "4a", 0.1842, 0.4251, 0.5767], ["O", "4a", 0.2424, 0.5289, 0.7687], ["Br", "4a", 0.0431, 0.6781, 0.9164], ["Br", "4a", 0.1241, 0.1728, 0.2496], ["Br", "4a", 0.2404, 0.125, 0.8831]], "relaxed_in": "r²SCAN+rVV10", "starting_structure": "a measured one from the Crystallography Open Database"}, "ground_state": {"method": "r²SCAN+rVV10", "program": "dft", "energy_above_hull_meV_per_atom": 230, "magnetic_order": "none"}, "notes_on_the_results": {"notes": ["Holes, whose edge lies at Γ: 3.12 mₑ along c, 4.63 along a and 120 along b, with a harmonic mean of 5.51. Their density-of-states mass, with all bands and valleys, is 7.94 mₑ. Two bands meet at the edge, to within 5 meV."], "on_the_method": {"known_error": "We have no test on crystals of molecules or on bands as narrow as its holes', whose masses depend strongly on the functional, and whose real carriers often hop as small polarons."}}, "run_times": {"this_property": ["r²SCAN+rVV10 single point with band energies, 7 runs (56 atoms, 12 k-points): from 27 s (bands at 1 k-point) to 7.8 min (bands at 320 k-points) on 16 vCPUs (Intel Xeon), summing to 23 min.", "BoltzTraP2, band interpolation and Boltzmann transport (56 atoms, 16 bands, 399 irreducible k-points): 11 s on 4 vCPUs (AMD EPYC).", "Together these used 6.1 vCPU-hours."]}}